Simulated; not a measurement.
{"formula": "C7H12O2", "space_group": "P2_1", "property": "Bader charges", "method": {"name": "r²SCAN+rVV10, with Bader's analysis of the density", "program": "our DFT code", "known_error": "In our tests on over 100 crystals, our DFT code's and VASP's mean charges of an element differed by 0.01 e in the median, and by about 0.3 e at most, in perchlorates, where our DFT code's match a calculation with all the electrons."}, "notes": ["Sites are numbered by element in the order of the structure's list, and are given only where an element's atoms differ by 0.05 e or more.", "A Bader charge is not an oxidation state: in a salt it's usually smaller, and in an alloy it also counts how the atoms share the space.", "Our own script averages the atoms' charges, and gives any maximum of the density on a bond between two like atoms of a non-metal or metalloid to those atoms.", "The remaining notes are on the crystal's structure and ground state.", "In a crystal of molecules, the gap in r²SCAN+rVV10 was typically 35 to 45% narrower than by G₀W₀ in our tests."], "values": {"mean_charges_e": {"C": 0.29, "H": 0.03, "O": -1.2}, "charges_of_unlike_sites_e": {"C1": 1.61, "C2": 0.41, "C3": 0.0, "C4": -0.01, "C5": -0.01, "C6": 0.04, "C7": 0.01, "H1": 0.06, "H2": 0.03, "H3": 0.04, "H4": 0.07, "H5": 0.04, "H6": 0.04, "H7": 0.01, "H8": 0.0, "H9": -0.01, "H10": 0.01, "H11": 0.01, "H12": 0.04, "O1": -1.25, "O2": -1.15}, "mean_basin_volumes_Å3": {"C": 7.9, "H": 6.6, "O": 15.7}}, "structure": {"cell": {"a": 6.585, "b": 7.347, "c": 7.479, "beta": 110.4}, "sites": [["C", "2a", 0.0175, 0, 0.0352], ["C", "2a", 0.0701, 0.4715, 0.3124], ["C", "2a", 0.0934, 0.1032, 0.6587], ["C", "2a", 0.246, 0.9414, 0.0684], ["C", "2a", 0.2856, 0.4807, 0.4743], ["C", "2a", 0.3279, 0.0673, 0.7832], ["C", "2a", 0.3744, 0.0808, 0.9969], ["H", "2a", 0.0077, 0.3322, 0.2942], ["H", "2a", 0.0443, 0.2417, 0.6799], ["H", "2a", 0.079, 0.0918, 0.5088], ["H", "2a", 0.2453, 0.8099, -0.0006], ["H", "2a", 0.2634, 0.4481, 0.6084], ["H", "2a", 0.3203, 0.9219, 0.2219], ["H", "2a", 0.3525, 0.6182, 0.4855], ["H", "2a", 0.3407, 0.2189, 0.035], ["H", "2a", 0.3732, 0.9304, 0.7518], ["H", "2a", 0.4014, 0.3859, 0.4508], ["H", "2a", 0.434, 0.1612, 0.7439], ["H", "2a", 0.4529, 0.556, 0.9281], ["O", "2a", 0.0469, 0.5378, 0.835], ["O", "2a", 0.1238, 0.5167, 0.1428]], "relaxed_in": "r²SCAN+rVV10", "starting_structure": "a measured one from the Crystallography Open Database"}, "ground_state": {"method": "r²SCAN+rVV10", "program": "our DFT code", "energy_above_hull_meV_per_atom": 109, "magnetic_order": "none"}, "notes_on_the_results": {"notes": ["The basins leave out 2% of the cell, where the density is under 0.001 electrons per bohr³.", "The remaining notes are on the crystal's structure and ground state.", "Its volume ends 7% smaller than in the measured structure from which it began. The calculation leaves out thermal and zero-point expansion."]}, "run_times": {"this_property": ["Our DFT code, r²SCAN+rVV10 single point with Bader charges (42 atoms, 120 k-points): 18 s on 16 vCPUs (AMD EPYC)."]}}